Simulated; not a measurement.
{"formula": "YRhZnSi2", "space_group": "I-4m2", "property": "band gap", "method": {"name": "HSE06, without phonons or spin–orbit coupling", "program": "dft", "known_error": "In our tests HSE06 closed several narrow gaps, of up to 0.3 eV, and an optical one of 0.75 eV. A zero can also be false where the real crystal has a lower symmetry."}, "values": {"band_gap_eV": 0.0}, "structure": {"cell": {"a": 3.974, "c": 10.384}, "sites": [["Y", "2a", 0, 0, 0], ["Rh", "2c", 0, 0.5, 0.25], ["Zn", "2d", 0, 0.5, 0.75], ["Si", "4e", 0, 0, 0.3867]], "relaxed_in": "r²SCAN", "starting_structure": "a calculated one from the Alexandria database"}, "ground_state": {"method": "r²SCAN", "program": "dft", "energy_above_hull_meV_per_atom": 13, "band_gap_eV": 0.0, "magnetic_order": "none"}, "run_times": {"this_property": ["HSE06 single point with band energies (5 atoms, 243 k-points, bands at 6 k-points): 18 s on 16 vCPUs (AMD EPYC)."]}}